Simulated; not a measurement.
{"formula": "BaCaLa2Te4", "space_group": "P2/m", "property": "plasma frequency and Fermi velocity", "method": {"name": "r²SCAN+rVV10", "program": "Our DFT code and BoltzTraP2 26.3.1", "known_error": "In our tests on 28 metals, its plasma frequencies missed the measured ones by 13% in the median and were mostly too high, most of all in the magnets Fe and FeSn, at 1.7 and 2.6 times the measured."}, "notes": ["BoltzTraP2 interpolated the bands from 4054 irreducible k-points. The sums over the Fermi surface are at 300 K, without spin–orbit coupling. The plasma frequency is Drude's, unscreened. All electrons are taken to have one mean free path λ, which isn't calculated. Correlations that make electrons heavier are left out."], "values": {"plasma_frequency_eV": 3.36, "rms_fermi_velocity_1e5_m_per_s": 5.51, "resistivity_times_mean_free_path_1e-16_ohm_m2": 25.1, "lowest_plasma_frequency_eV": 3.05, "highest_plasma_frequency_eV": 3.54, "resistivity_times_mean_free_path_along_best_axis_1e-16_ohm_m2": 22.8, "resistivity_times_mean_free_path_along_worst_axis_1e-16_ohm_m2": 29.3}, "structure": {"cell": {"a": 8.001, "b": 4.605, "c": 8.121, "beta": 109.06}, "sites": [["Ba", "1a", 0, 0, 0], ["Ca", "1e", 0.5, 0.5, 0], ["La", "1f", 0, 0.5, 0.5], ["La", "1g", 0.5, 0, 0.5], ["Te", "2m", 0.2611, 0, 0.7499], ["Te", "2n", 0.2645, 0.5, 0.2589]], "relaxed_in": "r²SCAN+rVV10", "starting_structure": "a calculated one from the Alexandria database"}, "ground_state": {"method": "r²SCAN+rVV10", "program": "our DFT code", "energy_above_hull_meV_per_atom": 60, "magnetic_order": "none"}, "repeats": [{"of": "a sum over the Fermi surface", "report": ["Fermi surface at 300 K, on the structure that our DFT code relaxed, by BoltzTraP2 on VASP's bands in r²SCAN+rVV10 without spin–orbit coupling.", "The plasma frequency is 3.49 eV along a, 3.38 along b and 3.01 normal to the ab plane, with a root mean square of 3.30. The root-mean-square velocity is 5.38 × 10⁵ m/s. On its own k-mesh and at 300 K, this sum has 0.51 states per eV and atom at the Fermi level.", "With one mean free path for all electrons, the resistivity times that path is 23.3 × 10⁻¹⁶ Ω m² at 2° from a, 24.9 along b and 29.8 at 2° from the normal to the ab plane, with a harmonic mean of 25.7.", "Each run chooses its own uniform k-mesh, which here has 5,376 points, so part of any difference from another run may be the mesh's."], "run_times": {"this_calculation": ["BoltzTraP2, band interpolation and Boltzmann transport, 4 runs (8 atoms, 4 bands): from 2 s (200 irreducible k-points) to 10 s (1,456 irreducible k-points) on 4 vCPUs (AMD EPYC), summing to 19 s."]}}], "notes_on_the_results": {"notes": ["The plasma frequency is 3.54 eV along a, 3.48 along b and 3.05 normal to the ab plane, with a root mean square of 3.36. On their own k-mesh, these sums have 0.50 states per eV and atom at the Fermi level.", "The resistivity times λ is 22.8 × 10⁻¹⁶ Ω m² along a, 24.0 along b and 29.3 normal to the ab plane, with a harmonic mean of 25.1."]}, "run_times": {"this_property": ["Our DFT code, r²SCAN+rVV10 single point with band energies, 10 runs (8 atoms, 144 k-points): from 16 s (bands at 78 k-points) to 1.8 min (bands at 2,027 k-points) on 16 vCPUs (AMD EPYC), summing to 6.1 min.", "BoltzTraP2, band interpolation and Boltzmann transport, 4 runs (8 atoms, 4 bands): from 3 s (200 irreducible k-points) to 11 s (1,456 irreducible k-points) on 4 vCPUs (AMD EPYC), summing to 23 s.", "BoltzTraP2, band interpolation and Boltzmann transport (8 atoms, 4 bands, 4,054 irreducible k-points): 43 s on 32 vCPUs (AMD EPYC).", "Together these used 2.0 vCPU-hours."]}}